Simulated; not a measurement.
{"material": "Cu(001) on LaAlO₃(10−14) (rhombohedral perovskite structure)", "family": "metal films on oxides and halides", "design": {"metal": "Cu(001)", "substrate": "LaAlO3(10-14)"}, "interface": "Cu(001) on LaAlO₃(10−14) (rhombohedral perovskite structure)", "metal_structure": "fcc", "model": "A clean film on a clean face, at 0 K. It is strained to a common cell with at least six of its atoms to a layer, and never to a smaller one or a multiple of that, even where the two lattices match, so it usually meets the face at many different sites. The work of adhesion is the work to part them, or twice the metal's surface energy if that is less. The contact angle follows from it by the Young–Dupré equation.", "method": "r²SCAN+rVV10 with PAW at 450 eV, in the DFT code. The learned potential PET-MAD searched for the face's reconstruction and the film's placing, and DFT relaxed the lowest that it found, with the ceramic's lower half held and the film's outer layers rigid. There is no dipole correction. Each material's crystal and surface energy, and an insulator's band edges, were calculated once beforehand, and aren't among this design's timed runs.", "check_against_measurements": {"summary": "The work of adhesion was compared with published wetting, mostly read at second hand (Harding 1970, Ogino 1973, Li 1992, Gladkikh 2015, and others). Nearly all is of liquid drops, whose works were divided by 0.78, the median ratio of the liquids' measured tensions to the calculated surface energies. On 46 pairs, changes were 0.73 J/m² off, against 0.84 for predicting none, but changes of substrate alone were no better than predicting none, and Fe, Co and Ni on silica came out about 1 J/m² too low. So the least change is supported only for a change of metal. A single contact angle, fitted to all pairs, does better, at 0.60. Pairs that reacted in the laboratory were left out, though some are allowed here, such as Ti on MgO. The angle was not scored, and the height and the barrier are unchecked. Three pairs that were found later, on Y₂O₃ and BaTiO₃, were missed by 0.4 to 0.6 J/m², and leave those figures nearly as they are. Only 16 of the listed crystals were compared, so the rest are unchecked, as are films of Sb, Bi and compounds.", "properties": {"work of adhesion": {"bar": "missed, with an error in a change of 0.73 J/m² where at most 0.45 was allowed, and 73% of signs right where 80% were needed", "least_change_taken_as_resolved": "0.8 J/m²"}}, "failed": {"a work of adhesion's change between two substrates": "an error in a change of 0.68 J/m², against a bar of 0.45 and 0.60 for predicting no change"}}, "known_limit": "The work to part is the strained film's, while the metal's surface energy is the unstrained one. The contact angle, the cap on the work of adhesion and any interface energy therefore mix the two, and may be biased where the strain changes the film's area by over 5%, as it does in this cell. The size of that bias wasn't calculated.", "work_of_adhesion_J_per_m2": 1.2, "work_to_part_J_per_m2": 1.2, "work_to_part_before_sides_relax_J_per_m2": 1.36, "work_to_part_by_PET_MAD_J_per_m2": 0.92, "given_back_as_sides_relax_J_per_m2": {"film": 0.02, "ceramic": 0.13}, "contact_angle_degrees": 114, "metal_surface_energy_J_per_m2": 2.02, "ceramic_surface_energy_mean_of_both_faces_J_per_m2": 1.85, "first_layer_above_highest_ceramic_atom_angstrom": 1.75, "first_layer_to_nearest_ceramic_atom": {"Cu–O": {"least_angstrom": 1.92, "mean_angstrom": 2.63, "film_atoms": 6, "film_atoms_near_the_least": 3, "near_means_within_angstrom": 0.35}, "Cu–La": {"least_angstrom": 3.14, "mean_angstrom": 3.36, "film_atoms": 6, "film_atoms_near_the_least": 4, "near_means_within_angstrom": 0.35}, "Cu–Al": {"least_angstrom": 3.17, "mean_angstrom": 3.41, "film_atoms": 6, "film_atoms_near_the_least": 4, "near_means_within_angstrom": 0.35}}, "in_the_top_angstrom_of_a_cell_of_the_bare_face": "4 O and 2 La", "area_angstrom2": 40.5, "film_principal_strains": [0.063, 0.0013], "angle_as_laid_between_film_shortest_in_plane_bond_and_face_shortest_repeat_degrees": 0.0, "k_mesh": [5, 4, 1], "electron_barrier_with_HSE06_edges_eV": 1.58, "ceramic_HSE06_gap_on_its_mesh_eV": 5.29, "barrier_range_over_the_middle_atoms_eV": 0.26, "barrier_definition": "The bulk's HSE06 conduction edge, lined up on the electrostatic potential at the slab's middle atoms, less the slab's r²SCAN+rVV10 Fermi level. The range is the span of those atoms' line-ups. That span is between single sites of a thin, relaxed slab, and isn't the mean's error. In 173 test designs the innermost atoms alone moved the mean by at most about 0.25 eV.", "bulk_HSE06_and_r2SCAN_edges_seconds_on_16_CPUs": 36, "crystals": ["LaAlO₃ is indexed in R-3c, with a = 5.353 Å, c = 13.077 Å, as DFT relaxed it. It started from the Crystallography Open Database's entry 1521190, which PET-MAD relaxed first."], "structure_relaxed_by_PET_MAD": {"cell_angstrom": [[-3.093, 4.37, 0.0], [-6.174, -4.37, 0.0], [0.0, 0.0, 28.18]], "elements": ["O", "O", "La", "Al", "Al", "La", "O", "O", "O", "O", "O", "O", "La", "La", "Al", "Al", "O", "O", "O", "O", "O", "O", "La", "La", "Al", "Al", "O", "O", "O", "O", "O", "O", "La", "Al", "La", "Al", "O", "O", "O", "O", "Cu", "Cu", "Cu", "Cu", "Cu", "Cu", "Cu", "Cu", "Cu", "Cu", "Cu", "Cu", "Cu", "Cu", "Cu", "Cu", "Cu", "Cu", "Cu", "Cu", "Cu", "Cu", "Cu", "Cu"], "positions_angstrom": [[-5.192, 0.827, 5.5], [-7.125, -2.988, 5.5], [-6.18, -1.087, 6.442], [-6.291, -4.184, 6.59], [-6.043, 2.012, 6.59], [-3.085, 1.086, 6.442], [-7.694, 1.06, 6.476], [-1.564, -1.055, 6.476], [-3.945, -1.035, 7.612], [-2.294, 3.178, 7.612], [-5.43, 1.244, 8.087], [-6.812, -3.35, 8.087], [-1.53, -1.082, 9.212], [-7.708, 1.101, 9.212], [-4.616, 0.005, 9.183], [-7.71, -2.17, 9.183], [-3.015, 1.014, 9.175], [-6.226, -0.996, 9.175], [-2.43, 3.291, 10.459], [-3.884, -1.201, 10.459], [-5.257, 1.106, 10.608], [-6.884, -3.141, 10.608], [-6.156, -1.07, 11.826], [-3.065, 1.115, 11.827], [-6.147, -4.356, 11.88], [-6.163, 2.211, 11.872], [-7.64, 1.022, 11.899], [-1.579, -0.984, 11.898], [-3.972, -0.982, 12.981], [-2.279, 3.168, 13.039], [-6.796, -3.342, 13.48], [-5.426, 1.268, 13.454], [-1.515, -1.056, 14.602], [-4.537, -0.078, 14.44], [-7.669, 1.109, 14.609], [-7.766, -2.064, 14.472], [-3.031, 1.07, 14.498], [-6.182, -1.015, 14.497], [-8.563, -0.969, 15.716], [-3.705, -1.277, 15.525], [-9.56, -1.78, 17.405], [-7.479, -0.315, 17.408], [-11.612, -3.226, 17.461], [-11.083, 0.448, 17.556], [-9.072, 1.867, 17.558], [-13.176, -1.016, 17.426], [-11.35, -1.41, 19.148], [-9.283, 0.034, 19.174], [-7.231, 1.504, 19.149], [-9.828, -3.573, 19.147], [-7.773, -2.099, 19.191], [-5.698, -0.651, 19.149], [-9.557, -1.758, 20.899], [-7.499, -0.301, 20.899], [-11.615, -3.214, 20.899], [-11.104, 0.427, 20.899], [-9.046, 1.883, 20.899], [-13.162, -1.03, 20.899], [-11.36, -1.394, 22.68], [-9.302, 0.063, 22.68], [-7.244, 1.519, 22.68], [-9.813, -3.579, 22.68], [-7.755, -2.122, 22.68], [-5.697, -0.666, 22.68]]}, "structure_relaxed_by_DFT": {"cell_angstrom": [[-3.093, 4.37, 0.0], [-6.174, -4.37, 0.0], [0.0, 0.0, 28.18]], "elements": ["O", "O", "La", "Al", "Al", "La", "O", "O", "O", "O", "O", "O", "La", "La", "Al", "Al", "O", "O", "O", "O", "O", "O", "La", "La", "Al", "Al", "O", "O", "O", "O", "O", "O", "La", "Al", "La", "Al", "O", "O", "O", "O", "Cu", "Cu", "Cu", "Cu", "Cu", "Cu", "Cu", "Cu", "Cu", "Cu", "Cu", "Cu", "Cu", "Cu", "Cu", "Cu", "Cu", "Cu", "Cu", "Cu", "Cu", "Cu", "Cu", "Cu"], "positions_angstrom": [[-5.192, 0.827, 5.5], [-7.125, -2.988, 5.5], [-6.18, -1.087, 6.442], [-6.291, -4.184, 6.59], [-6.043, 2.012, 6.59], [-3.085, 1.086, 6.442], [-7.694, 1.06, 6.476], [-1.564, -1.055, 6.476], [-3.945, -1.035, 7.612], [-2.294, 3.178, 7.612], [-5.43, 1.244, 8.087], [-6.812, -3.35, 8.087], [-1.53, -1.082, 9.212], [-7.708, 1.101, 9.212], [-4.616, 0.005, 9.183], [-7.71, -2.17, 9.183], [-3.015, 1.014, 9.175], [-6.226, -0.996, 9.175], [-2.43, 3.291, 10.459], [-3.884, -1.201, 10.459], [-5.257, 1.106, 10.608], [-6.884, -3.141, 10.608], [-6.159, -1.072, 11.846], [-3.067, 1.113, 11.849], [-6.151, -4.353, 11.883], [-6.161, 2.211, 11.878], [-7.637, 1.02, 11.884], [-1.582, -0.98, 11.882], [-3.974, -0.976, 12.974], [-2.277, 3.17, 13.035], [-6.802, -3.332, 13.453], [-5.422, 1.269, 13.443], [-1.511, -1.055, 14.613], [-4.536, -0.081, 14.441], [-7.684, 1.106, 14.609], [-7.77, -2.06, 14.476], [-3.029, 1.071, 14.483], [-6.183, -1.014, 14.482], [-8.572, -0.959, 15.696], [-3.702, -1.287, 15.508], [-9.541, -1.801, 17.4], [-7.466, -0.332, 17.399], [-11.59, -3.248, 17.44], [-11.069, 0.443, 17.519], [-9.073, 1.853, 17.515], [-13.169, -1.023, 17.401], [-11.342, -1.421, 19.092], [-9.276, 0.025, 19.125], [-7.226, 1.492, 19.092], [-9.811, -3.59, 19.108], [-7.758, -2.118, 19.142], [-5.69, -0.673, 19.108], [-9.547, -1.774, 20.816], [-7.489, -0.318, 20.816], [-11.605, -3.231, 20.816], [-11.093, 0.411, 20.816], [-9.036, 1.867, 20.816], [-13.151, -1.046, 20.816], [-11.349, -1.41, 22.597], [-9.291, 0.047, 22.597], [-7.233, 1.503, 22.597], [-9.803, -3.595, 22.597], [-7.745, -2.138, 22.597], [-5.687, -0.682, 22.597]]}, "run_times": ["search of a film's placings with PET-MAD (64 atoms): 43 s on 16 vCPUs (AMD EPYC).", "r²SCAN+rVV10 relaxation of a slab, 5 runs (24 to 64 atoms): 46 to 245 s each on 16 vCPUs (AMD EPYC, Intel Xeon).", "r²SCAN+rVV10 levels of a slab (64 atoms): 53 s on 16 vCPUs (AMD EPYC)."]}